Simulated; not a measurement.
{"series": "Binding of L, with a charge of −1, to give Bi(III) with 1 × L, at a net charge of +2", "what_changes": "the ligand L", "about": "These values are gathered from the members' own records, and the series may have further members that aren't given here. A pair of members is compared in the methods that have both. The methods disagree on it if two put it in opposite orders, each by more than any stated margin, and it's otherwise too close to tell if one is within that margin. Signs are counted likewise. A percentage is null where the mean size is within the margin. Agreement between methods doesn't show that they're right.", "quantities": [{"quantity": "log₁₀ K of binding, with 12 outer waters", "methods_and_checks": ["Single points in def2-TZVPD and SMD water, with any CCSD(T) in a local approximation (DLPNO) and near its basis limit, on B3LYP-D4's structures and vibrations of the lowest forms that a learned potential proposed, at 25 °C. Any CCSD(T) has ωB97M-V's outer waters. All methods share their arrangements, which scatter by about 6 kJ/mol a solute, so small differences between members may be chance. Against 553 binding constants that were measured, or follow from measured constants, ωB97M-V's values with 12 outer waters were 2.5 powers of ten off on average (50% of their mean size), with a mean error of +1.8. The other methods' average misses were: PBE0-D3(BJ) 3.3, r²SCAN-D4 2.9, CCSD(T) 2.5 (on 131). Between like-charged cases that differ only in the ion or the ligand, the 2741 changes were off by 67% of their measured mean size, and 92% of the 1754 of a power of ten or more had the right sign. Within one oxidation state, the 2708 changes were off by 67% of their measured mean size, and 92% of the 1736 of a power of ten or more had the right sign. The check of ωB97M-V, whose marks were 2 powers of ten, 50% and 85%, was missed."], "members": [{"member": "1,2,4-triazole, as C₂H₂N₃⁻", "note": "[Bi(H₂O)₈]³⁺ + C₂H₂N₃⁻ ⇌ [Bi(C₂H₃N₃)(OH)(H₂O)₆]²⁺ + H₂O.", "ωB97M-V": 10.0, "PBE0-D3(BJ)": 9.9, "r²SCAN-D4": 9.4}, {"member": "5-aminotetrazolate, as CH₂N₅⁻", "note": "[Bi(H₂O)₈]³⁺ + CH₂N₅⁻ ⇌ [Bi(CH₃N₅)(OH)(H₂O)₄]²⁺ + 3 H₂O.", "ωB97M-V": 4.3, "PBE0-D3(BJ)": 4.6, "r²SCAN-D4": 3.4}, {"member": "acetate, as C₂H₃O₂⁻", "note": "[Bi(H₂O)₈]³⁺ + C₂H₃O₂⁻ ⇌ [Bi(C₂H₃O₂)(H₂O)₆]²⁺ + 2 H₂O. Its record lists a doubt.", "ωB97M-V": 4.3, "PBE0-D3(BJ)": 5.1, "r²SCAN-D4": 4.3, "CCSD(T)": 6.6}, {"member": "acetylacetonate, as C₅H₇O₂⁻", "note": "[Bi(H₂O)₈]³⁺ + C₅H₇O₂⁻ ⇌ [Bi(C₅H₇O₂)(H₂O)₆]²⁺ + 2 H₂O.", "ωB97M-V": 10.2, "PBE0-D3(BJ)": 10.7, "r²SCAN-D4": 9.7}, {"member": "benzotriazole, as C₆H₄N₃⁻", "note": "[Bi(H₂O)₈]³⁺ + C₆H₄N₃⁻ ⇌ [Bi(C₆H₅N₃)(OH)(H₂O)₆]²⁺ + H₂O.", "ωB97M-V": 6.0, "PBE0-D3(BJ)": 5.0, "r²SCAN-D4": 4.5}, {"member": "bromide, as Br⁻", "note": "[Bi(H₂O)₈]³⁺ + Br⁻ ⇌ [BiBr(H₂O)₇]²⁺ + H₂O.", "ωB97M-V": -0.7, "PBE0-D3(BJ)": 0.4, "r²SCAN-D4": -0.5, "CCSD(T)": 2.0}, {"member": "chloride, as Cl⁻", "note": "[Bi(H₂O)₈]³⁺ + Cl⁻ ⇌ [BiCl(H₂O)₇]²⁺ + H₂O.", "ωB97M-V": 0.7, "PBE0-D3(BJ)": 1.3, "r²SCAN-D4": 0.5, "CCSD(T)": 3.3}, {"member": "fluoride, as F⁻", "note": "[Bi(H₂O)₈]³⁺ + F⁻ ⇌ [BiF(H₂O)₇]²⁺ + H₂O.", "ωB97M-V": 4.4, "PBE0-D3(BJ)": 3.3, "r²SCAN-D4": 3.6, "CCSD(T)": 6.8}, {"member": "glycinate, as C₂H₄NO₂⁻", "note": "[Bi(H₂O)₈]³⁺ + C₂H₄NO₂⁻ ⇌ [Bi(C₂H₅NO₂)(OH)(H₂O)₃]²⁺ + 4 H₂O.", "ωB97M-V": 9.2, "PBE0-D3(BJ)": 11.3, "r²SCAN-D4": 9.4, "CCSD(T)": 13.1}, {"member": "imidazole, as C₃H₃N₂⁻", "note": "[Bi(H₂O)₈]³⁺ + C₃H₃N₂⁻ ⇌ [Bi(C₃H₄N₂)(OH)(H₂O)₅]²⁺ + 2 H₂O.", "ωB97M-V": 16.9, "PBE0-D3(BJ)": 17.3, "r²SCAN-D4": 15.7, "CCSD(T)": 19.3}, {"member": "nitrate, as NO₃⁻", "note": "[Bi(H₂O)₈]³⁺ + NO₃⁻ ⇌ [Bi(NO₃)(H₂O)₇]²⁺ + H₂O. Its record lists a doubt.", "ωB97M-V": 1.8, "PBE0-D3(BJ)": 2.8, "r²SCAN-D4": 2.3, "CCSD(T)": 3.1}, {"member": "peroxide, as HO₂⁻", "note": "[Bi(H₂O)₈]³⁺ + HO₂⁻ ⇌ [Bi(H₂O₂)(OH)(H₂O)₄]²⁺ + 3 H₂O.", "ωB97M-V": 6.6, "PBE0-D3(BJ)": 8.0, "r²SCAN-D4": 5.6, "CCSD(T)": 9.4}, {"member": "phosphate, as H₂PO₄⁻", "note": "[Bi(H₂O)₈]³⁺ + H₂PO₄⁻ ⇌ [Bi(H₂PO₄)(H₂O)₇]²⁺ + H₂O.", "ωB97M-V": 2.8, "PBE0-D3(BJ)": 2.8, "r²SCAN-D4": 2.1}, {"member": "pyrazole, as C₃H₃N₂⁻", "note": "[Bi(H₂O)₈]³⁺ + C₃H₃N₂⁻ ⇌ [Bi(C₃H₄N₂)(OH)(H₂O)₄]²⁺ + 3 H₂O.", "ωB97M-V": 13.8, "PBE0-D3(BJ)": 13.3, "r²SCAN-D4": 11.3, "CCSD(T)": 15.8}, {"member": "silicate, as H₃SiO₄⁻", "note": "[Bi(H₂O)₈]³⁺ + H₃SiO₄⁻ ⇌ [Bi(H₃SiO₄)(H₂O)₇]²⁺ + H₂O.", "ωB97M-V": 6.1, "PBE0-D3(BJ)": 5.5, "r²SCAN-D4": 4.4}], "agreement": {"margin": 0.5, "all methods": {"on_each_member's_sign": {"agree": 13, "disagree": 1, "too_close_to_tell": 1}, "on_each_pair's_order": {"agree": 90, "disagree": 2, "too_close_to_tell": 13}}, "PBE0-D3(BJ) against ωB97M-V": {"on_each_member's_sign": {"agree": 14, "disagree": 0, "too_close_to_tell": 1}, "on_each_pair's_order": {"agree": 91, "disagree": 2, "too_close_to_tell": 12}, "mean_difference": 0.327, "mean_absolute_difference_as_percent_of_the_mean_size": 11.8, "mean_absolute_difference_in_changes_between_members_as_percent_of_their_mean_size": 18.9}, "r²SCAN-D4 against ωB97M-V": {"on_each_member's_sign": {"agree": 13, "disagree": 0, "too_close_to_tell": 2}, "on_each_pair's_order": {"agree": 94, "disagree": 0, "too_close_to_tell": 11}, "mean_difference": -0.713, "mean_absolute_difference_as_percent_of_the_mean_size": 12.8, "mean_absolute_difference_in_changes_between_members_as_percent_of_their_mean_size": 16.7}, "CCSD(T) against ωB97M-V": {"on_each_member's_sign": {"agree": 8, "disagree": 1}, "on_each_pair's_order": {"agree": 34, "disagree": 0, "too_close_to_tell": 2}, "mean_difference": 2.49, "mean_absolute_difference_as_percent_of_the_mean_size": 38.4, "mean_absolute_difference_in_changes_between_members_as_percent_of_their_mean_size": 10.9}}}, {"quantity": "log₁₀ K of binding, with no outer waters", "methods_and_checks": ["Single points in def2-TZVPD and SMD water, with any CCSD(T) in a local approximation (DLPNO) and near its basis limit, on B3LYP-D4's structures and vibrations of the lowest forms that a learned potential proposed, at 25 °C. Each species' form was chosen by ωB97M-V, allowing for outer waters, and so needn't be its lowest without them, or in another method. Against 553 binding constants that were measured, or follow from measured constants, ωB97M-V's values with no outer waters were 9.3 powers of ten off on average (185% of their mean size), with a mean error of +9.3. The other methods' average misses were: PBE0-D3(BJ) 10.0, r²SCAN-D4 10.1, LC-ωPBE-D3(BJ) 10.4, CCSD(T) 9.1 (on 188). Between like-charged cases that differ only in the ion or the ligand, the 2741 changes were off by 121% of their measured mean size, and 93% of the 1754 of a power of ten or more had the right sign. Within one oxidation state, the 2708 changes were off by 120% of their measured mean size, and 93% of the 1736 of a power of ten or more had the right sign. The check of ωB97M-V, whose marks were 2 powers of ten, 50% and 85%, was missed."], "members": [{"member": "1,2,4-triazole, as C₂H₂N₃⁻", "note": "[Bi(H₂O)₈]³⁺ + C₂H₂N₃⁻ ⇌ [Bi(C₂H₃N₃)(OH)(H₂O)₄]²⁺ + 3 H₂O.", "ωB97M-V": 15.9, "PBE0-D3(BJ)": 17.3, "r²SCAN-D4": 15.7, "LC-ωPBE-D3(BJ)": 18.8, "CCSD(T)": 18.3}, {"member": "5-aminotetrazolate, as CH₂N₅⁻", "note": "[Bi(H₂O)₈]³⁺ + CH₂N₅⁻ ⇌ [Bi(CH₃N₅)(OH)(H₂O)₅]²⁺ + 2 H₂O.", "ωB97M-V": 9.7, "PBE0-D3(BJ)": 11.6, "r²SCAN-D4": 10.3, "LC-ωPBE-D3(BJ)": 12.3, "CCSD(T)": 10.4}, {"member": "acetate, as C₂H₃O₂⁻", "note": "[Bi(H₂O)₈]³⁺ + C₂H₃O₂⁻ ⇌ [Bi(C₂H₃O₂)(H₂O)₆]²⁺ + 2 H₂O. Its record lists a doubt.", "ωB97M-V": 12.3, "PBE0-D3(BJ)": 12.3, "r²SCAN-D4": 12.6, "LC-ωPBE-D3(BJ)": 12.4, "CCSD(T)": 14.7}, {"member": "acetylacetonate, as C₅H₇O₂⁻", "note": "[Bi(H₂O)₈]³⁺ + C₅H₇O₂⁻ ⇌ [Bi(C₅H₇O₂)(H₂O)₆]²⁺ + 2 H₂O.", "ωB97M-V": 18.5, "PBE0-D3(BJ)": 18.5, "r²SCAN-D4": 17.9, "LC-ωPBE-D3(BJ)": 19.1}, {"member": "benzotriazole, as C₆H₄N₃⁻", "note": "[Bi(H₂O)₈]³⁺ + C₆H₄N₃⁻ ⇌ [Bi(C₆H₅N₃)(OH)(H₂O)₆]²⁺ + H₂O.", "ωB97M-V": 8.9, "PBE0-D3(BJ)": 10.1, "r²SCAN-D4": 9.1, "LC-ωPBE-D3(BJ)": 10.8}, {"member": "bromide, as Br⁻", "note": "[Bi(H₂O)₈]³⁺ + Br⁻ ⇌ [BiBr(H₂O)₇]²⁺ + H₂O.", "ωB97M-V": 8.7, "PBE0-D3(BJ)": 10.0, "r²SCAN-D4": 9.5, "LC-ωPBE-D3(BJ)": 9.1, "CCSD(T)": 11.4}, {"member": "chloride, as Cl⁻", "note": "[Bi(H₂O)₈]³⁺ + Cl⁻ ⇌ [BiCl(H₂O)₇]²⁺ + H₂O.", "ωB97M-V": 12.1, "PBE0-D3(BJ)": 13.0, "r²SCAN-D4": 12.7, "LC-ωPBE-D3(BJ)": 12.3, "CCSD(T)": 14.6}, {"member": "fluoride, as F⁻", "note": "[Bi(H₂O)₈]³⁺ + F⁻ ⇌ [BiF(H₂O)₇]²⁺ + H₂O.", "ωB97M-V": 21.2, "PBE0-D3(BJ)": 20.9, "r²SCAN-D4": 22.0, "LC-ωPBE-D3(BJ)": 20.4, "CCSD(T)": 23.6}, {"member": "glycinate, as C₂H₄NO₂⁻", "note": "[Bi(H₂O)₈]³⁺ + C₂H₄NO₂⁻ ⇌ [Bi(C₂H₅NO₂)(OH)(H₂O)₃]²⁺ + 4 H₂O.", "ωB97M-V": 19.4, "PBE0-D3(BJ)": 19.8, "r²SCAN-D4": 19.5, "LC-ωPBE-D3(BJ)": 21.2, "CCSD(T)": 23.3}, {"member": "imidazole, as C₃H₃N₂⁻", "note": "[Bi(H₂O)₈]³⁺ + C₃H₃N₂⁻ ⇌ [Bi(C₃H₄N₂)(OH)(H₂O)₅]²⁺ + 2 H₂O.", "ωB97M-V": 22.0, "PBE0-D3(BJ)": 23.0, "r²SCAN-D4": 21.5, "LC-ωPBE-D3(BJ)": 24.8, "CCSD(T)": 24.4}, {"member": "nitrate, as NO₃⁻", "note": "[Bi(H₂O)₈]³⁺ + NO₃⁻ ⇌ [Bi(NO₃)(H₂O)₇]²⁺ + H₂O. Its record lists a doubt.", "ωB97M-V": 2.3, "PBE0-D3(BJ)": 2.3, "r²SCAN-D4": 3.0, "LC-ωPBE-D3(BJ)": 1.6, "CCSD(T)": 3.6}, {"member": "peroxide, as HO₂⁻", "note": "[Bi(H₂O)₈]³⁺ + HO₂⁻ ⇌ [Bi(H₂O₂)(OH)(H₂O)₄]²⁺ + 3 H₂O.", "ωB97M-V": 18.1, "PBE0-D3(BJ)": 18.5, "r²SCAN-D4": 18.0, "LC-ωPBE-D3(BJ)": 19.0, "CCSD(T)": 20.9}, {"member": "phosphate, as H₂PO₄⁻", "note": "[Bi(H₂O)₈]³⁺ + H₂PO₄⁻ ⇌ [Bi(H₂PO₄)(H₂O)₇]²⁺ + H₂O.", "ωB97M-V": 6.9, "PBE0-D3(BJ)": 7.4, "r²SCAN-D4": 7.3, "LC-ωPBE-D3(BJ)": 7.1}, {"member": "pyrazole, as C₃H₃N₂⁻", "note": "[Bi(H₂O)₈]³⁺ + C₃H₃N₂⁻ ⇌ [Bi(C₃H₄N₂)(OH)(H₂O)₄]²⁺ + 3 H₂O.", "ωB97M-V": 23.4, "PBE0-D3(BJ)": 24.4, "r²SCAN-D4": 22.7, "LC-ωPBE-D3(BJ)": 26.6, "CCSD(T)": 25.4}, {"member": "silicate, as H₃SiO₄⁻", "note": "[Bi(H₂O)₈]³⁺ + H₃SiO₄⁻ ⇌ [Bi(H₃SiO₄)(H₂O)₇]²⁺ + H₂O.", "ωB97M-V": 16.2, "PBE0-D3(BJ)": 16.8, "r²SCAN-D4": 16.6, "LC-ωPBE-D3(BJ)": 16.7}], "agreement": {"margin": 0.5, "all methods": {"on_each_member's_sign": {"agree": 15, "disagree": 0}, "on_each_pair's_order": {"agree": 94, "disagree": 3, "too_close_to_tell": 8}}, "PBE0-D3(BJ) against ωB97M-V": {"on_each_member's_sign": {"agree": 15, "disagree": 0}, "on_each_pair's_order": {"agree": 101, "disagree": 0, "too_close_to_tell": 4}, "mean_difference": 0.687, "mean_absolute_difference_as_percent_of_the_mean_size": 5.1, "mean_absolute_difference_in_changes_between_members_as_percent_of_their_mean_size": 10.0}, "r²SCAN-D4 against ωB97M-V": {"on_each_member's_sign": {"agree": 15, "disagree": 0}, "on_each_pair's_order": {"agree": 100, "disagree": 0, "too_close_to_tell": 5}, "mean_difference": 0.187, "mean_absolute_difference_as_percent_of_the_mean_size": 3.2, "mean_absolute_difference_in_changes_between_members_as_percent_of_their_mean_size": 8.0}, "LC-ωPBE-D3(BJ) against ωB97M-V": {"on_each_member's_sign": {"agree": 15, "disagree": 0}, "on_each_pair's_order": {"agree": 96, "disagree": 1, "too_close_to_tell": 8}, "mean_difference": 1.11, "mean_absolute_difference_as_percent_of_the_mean_size": 9.1, "mean_absolute_difference_in_changes_between_members_as_percent_of_their_mean_size": 21.0}, "CCSD(T) against ωB97M-V": {"on_each_member's_sign": {"agree": 11, "disagree": 0}, "on_each_pair's_order": {"agree": 52, "disagree": 1, "too_close_to_tell": 2}, "mean_difference": 2.32, "mean_absolute_difference_as_percent_of_the_mean_size": 15.4, "mean_absolute_difference_in_changes_between_members_as_percent_of_their_mean_size": 11.4}}}, {"quantity": "the product's shortest bond from the centre to that ligand, in Å", "methods_and_checks": ["B3LYP-D4 in C-PCM water, with no outer waters. Each species' form was chosen by ωB97M-V, allowing for outer waters, and so needn't be its lowest without them, or in another method."], "members": [{"member": "1,2,4-triazole, as C₂H₂N₃⁻", "note": "In [Bi(C₂H₃N₃)(OH)(H₂O)₄]²⁺.", "B3LYP-D4": 2.52}, {"member": "5-aminotetrazolate, as CH₂N₅⁻", "note": "In [Bi(CH₃N₅)(OH)(H₂O)₅]²⁺.", "B3LYP-D4": 2.477}, {"member": "acetate, as C₂H₃O₂⁻", "note": "In [Bi(C₂H₃O₂)(H₂O)₆]²⁺.", "B3LYP-D4": 2.41}, {"member": "acetylacetonate, as C₅H₇O₂⁻", "note": "In [Bi(C₅H₇O₂)(H₂O)₆]²⁺.", "B3LYP-D4": 2.29}, {"member": "benzotriazole, as C₆H₄N₃⁻", "note": "In [Bi(C₆H₅N₃)(OH)(H₂O)₆]²⁺.", "B3LYP-D4": 2.822}, {"member": "bromide, as Br⁻", "note": "In [BiBr(H₂O)₇]²⁺.", "B3LYP-D4": 2.789}, {"member": "chloride, as Cl⁻", "note": "In [BiCl(H₂O)₇]²⁺.", "B3LYP-D4": 2.633}, {"member": "fluoride, as F⁻", "note": "In [BiF(H₂O)₇]²⁺.", "B3LYP-D4": 2.156}, {"member": "glycinate, as C₂H₄NO₂⁻", "note": "In [Bi(C₂H₅NO₂)(OH)(H₂O)₃]²⁺.", "B3LYP-D4": 2.476}, {"member": "imidazole, as C₃H₃N₂⁻", "note": "In [Bi(C₃H₄N₂)(OH)(H₂O)₅]²⁺.", "B3LYP-D4": 2.395}, {"member": "nitrate, as NO₃⁻", "note": "In [Bi(NO₃)(H₂O)₇]²⁺.", "B3LYP-D4": 2.589}, {"member": "peroxide, as HO₂⁻", "note": "In [Bi(H₂O₂)(OH)(H₂O)₄]²⁺.", "B3LYP-D4": 2.656}, {"member": "phosphate, as H₂PO₄⁻", "note": "In [Bi(H₂PO₄)(H₂O)₇]²⁺.", "B3LYP-D4": 2.355}, {"member": "pyrazole, as C₃H₃N₂⁻", "note": "In [Bi(C₃H₄N₂)(OH)(H₂O)₄]²⁺.", "B3LYP-D4": 2.412}, {"member": "silicate, as H₃SiO₄⁻", "note": "In [Bi(H₃SiO₄)(H₂O)₇]²⁺.", "B3LYP-D4": 2.204}]}]}